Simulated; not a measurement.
{"material": "Pm-3m VIr₃(110) on Im-3m Mo(110)", "family": "joints between two conductors", "design": {"substrate": "Mo", "film": "VIr3", "fit": 1}, "method": "One abrupt interface between two stoichiometric slabs in vacuum, at 0 K, with the film strained to the substrate. Indices are on the axes of each space group's standard setting. Each crystal was relaxed beforehand in r²SCAN+rVV10 in VASP. The learned potential PET-MAD ranked its faces and endings, and with D3 chose the arrangement, and but for magnetic metals and some other magnets set the film's thinning and inner displacements and each slab's far face, which DFT holds as they are. r²SCAN+rVV10 in our DFT code (PAW, 480 eV, dipole correction) relaxed up to 6 Å on each side of the interface, and the same atoms of each slab alone, for up to three pairs of endings. The values are those of the pair with the highest work of separation less the cost of its two cuts, which is the potential's less what the bare slabs gain in DFT.", "check_against_measurements": {"summary": "The works were compared with published values for 30 pairs. The 6 pairs of solid elements, whose values rest on estimated surface energies, were 0.27 J/m² off (root mean square), but the 24 of a metal on a carbide, nitride or boride, mostly measured as liquid drops and then raised by 28% (the median by which the solid metals' calculated surface energies exceed their liquids' measured surface tensions), were 1.3 J/m² too high on average, and their differences hardly beat predicting none (1.15 against 1.26 J/m²). The work functions of 41 faces, nearly all of elements, were 0.31 eV off, and 0.11 eV too low on average. Works between other compounds, and the distance, are unchecked. About a fifth of the library was added after this comparison: most of its magnets, ordered alloys and semimetals, every crystal of over 24 atoms, and those with Pr, Nd or a noble gas.", "properties": {"work of separation": {"bar": "missed, with an error in a change of 1.18 J/m², against a bar of 0.45 and 1.44 for predicting no change", "least_change_taken_as_resolved": "1.45 J/m²"}, "contact potential": {"bar": "missed, with an error in a change of 0.41 eV, against a bar of 0.30 and 0.82 for predicting no change", "least_change_taken_as_resolved": "0.45 eV"}}}, "warnings": ["Nothing tests how far the two crystals would react in time, or whether this interface could be grown. Other faces, endings or oxygen contents can give very different values."], "substrate": {"formula": "Mo", "space_group": "Im-3m", "lattice_lengths_A": [3.149, 3.149, 3.149], "face": "(110)", "cells_in_the_ending": 1, "outer_planes_before_relaxing": "Mo, Mo at 2.2 Å", "bare_work_function_eV": 4.68}, "film": {"formula": "VIr3", "space_group": "Pm-3m", "lattice_lengths_A": [3.8, 3.8, 3.8], "face": "(110)", "cells_in_the_ending": 1, "outer_planes_before_relaxing": "Ir₂, VIr at 1.3 Å, Ir₂ at 2.7 Å", "on_the_relaxed_bare_face": "each element's outermost atom lies at a depth of 0.0 Å for Ir and 1.1 Å for V", "note": "The lattice lengths are the unstrained crystal's, and the bare levels the strained film's.", "bare_work_function_eV": 4.69}, "fit": "2 cells of VIr₃(110) on 6 of Mo(110), with [1-10] along [1-1-1], in 42.1 Å² and 76 atoms; the film is strained by +1.5% and +1.5% in the plane and −0.5% along its normal", "values": {"work_of_separation_J_per_m2": 5.69, "shortest_distance_across_A": 2.51, "contact_potential_eV": 0.01}, "standard_errors": {}, "definitions": {"work_of_separation_J_per_m2": "The energy to part the interface into two relaxed slabs, with the film still strained.", "shortest_distance_across_A": "The shortest distance between an atom of the substrate and one of the film.", "contact_potential_eV": "The film's work function less the substrate's, on the bare faces that join."}, "search": ["the learned potential PET-MAD, with D3's dispersion, relaxed 32 placings of 2 pairs of endings, and has a work of separation of 5.92 J/m² for this one", "VIr₃ ends, before relaxing and in one cell of its face, in Ir₂, VIr at 1.3 Å, Ir₂ at 2.7 Å"], "other_endings": ["in the same DFT with VIr₃ ending in VIr, Ir₂ at 1.3 Å, VIr at 2.7 Å, which ranks 0.74 J/m² behind: contact potential −0.35 eV and work of separation 4.96 J/m², with a bare work function of 4.33 eV for VIr₃ and V–Mo nearest across (its joined cell's furthest atom, of V, moved 0.25 Å)"], "bonding": "shortest distance across 2.51 Å (Ir–Mo, the film's atom first); contacts within 1.17 times their covalent radii and 0.7 Å of both atoms' shortest: Ir–Mo 28.5 per nm² at 2.51–2.74 Å, V–Mo 4.8 per nm² at 3.41 Å", "structure": {"cell_A": [[-5.454, 0.0, 0.0], [0.0, -7.713, 0.0], [0.0, 0.0, 38.4]], "symbols": "Mo Mo Mo Mo Mo Mo Mo Mo Mo Mo Mo Mo Mo Mo Mo Mo Mo Mo Mo Mo Mo Mo Mo Mo Mo Mo Mo Mo Mo Mo Mo Mo Mo Mo Mo Mo V Ir Ir Ir V Ir Ir Ir V Ir Ir Ir V Ir Ir Ir V Ir Ir Ir V Ir Ir Ir V Ir Ir Ir V Ir Ir Ir V Ir Ir Ir V Ir Ir Ir", "substrate_atoms": 36, "positions_from_the_learned_potential_A": [[-2.73, -3.85, 6.78], [-3.64, -5.14, 8.9], [-2.73, -3.86, 11.12], [-3.63, -5.16, 13.34], [-2.73, -3.85, 15.49], [-3.74, -5.11, 17.67], [-3.64, -1.28, 6.78], [-4.54, -2.57, 8.9], [-3.64, -1.29, 11.12], [-4.55, -2.56, 13.34], [-3.62, -1.27, 15.59], [-4.44, -2.6, 17.68], [-0.0, -3.85, 6.78], [-0.91, -5.14, 8.9], [0.0, -3.86, 11.12], [-0.9, -5.16, 13.33], [-0.0, -3.86, 15.49], [-1.01, -5.11, 17.68], [-0.91, -1.28, 6.78], [-1.82, -2.57, 8.9], [-0.91, -1.29, 11.12], [-1.82, -2.56, 13.33], [-0.9, -1.27, 15.6], [-1.72, -2.6, 17.68], [-1.82, -6.42, 6.78], [-2.73, -0.0, 8.9], [-1.82, -6.43, 11.12], [-2.73, -0.0, 13.34], [-1.83, -6.44, 15.6], [-2.75, -7.71, 17.91], [-4.55, -6.42, 6.78], [-0.0, -0.0, 8.9], [-4.54, -6.43, 11.12], [-0.0, -7.71, 13.34], [-4.56, -6.45, 15.59], [-5.42, -7.71, 17.91], [-4.09, -3.85, 31.55], [-1.36, -3.85, 31.62], [-5.44, -5.78, 30.54], [-2.74, -5.78, 30.54], [-1.36, -3.85, 29.1], [-4.09, -3.85, 29.11], [-2.72, -5.78, 27.79], [-0.0, -5.78, 27.79], [-4.09, -3.85, 26.45], [-1.36, -3.85, 26.45], [-0.0, -5.78, 25.11], [-2.73, -5.78, 25.11], [-1.36, -3.85, 23.72], [-4.09, -3.85, 23.77], [-2.75, -5.78, 22.45], [-0.03, -5.78, 22.47], [-4.09, -3.85, 21.08], [-1.37, -3.85, 21.12], [-5.27, -5.77, 19.83], [-2.58, -5.77, 19.81], [-4.09, -7.7, 31.55], [-1.36, -7.7, 31.62], [-5.44, -1.92, 30.54], [-2.74, -1.92, 30.54], [-1.36, -7.7, 29.1], [-4.09, -7.7, 29.11], [-2.72, -1.92, 27.79], [-0.0, -1.92, 27.79], [-4.09, -7.71, 26.45], [-1.36, -7.7, 26.45], [-0.0, -1.92, 25.11], [-2.73, -1.92, 25.11], [-1.36, -7.71, 23.73], [-4.09, -7.7, 23.77], [-2.7, -1.92, 22.47], [-5.44, -1.91, 22.45], [-4.08, -7.7, 21.04], [-1.36, -7.7, 21.12], [-0.15, -1.93, 19.81], [-2.91, -1.93, 19.83]], "relaxed_positions_A": [[-2.73, -3.85, 6.78], [-3.64, -5.14, 8.9], [-2.73, -3.86, 11.12], [-3.63, -5.15, 13.35], [-2.73, -3.85, 15.51], [-3.76, -5.09, 17.74], [-3.64, -1.28, 6.78], [-4.54, -2.57, 8.9], [-3.64, -1.29, 11.12], [-4.55, -2.56, 13.35], [-3.62, -1.28, 15.58], [-4.42, -2.62, 17.74], [-0.0, -3.85, 6.78], [-0.91, -5.14, 8.9], [0.0, -3.86, 11.12], [-0.9, -5.15, 13.34], [0.0, -3.86, 15.51], [-1.03, -5.12, 17.71], [-0.91, -1.28, 6.78], [-1.82, -2.57, 8.9], [-0.91, -1.29, 11.12], [-1.82, -2.56, 13.34], [-0.89, -1.28, 15.6], [-1.7, -2.59, 17.71], [-1.82, -6.42, 6.78], [-2.73, -0.0, 8.9], [-1.82, -6.43, 11.12], [-2.73, -0.0, 13.35], [-1.83, -6.43, 15.6], [-2.79, -7.71, 17.88], [-4.55, -6.42, 6.78], [0.0, -0.0, 8.9], [-4.54, -6.43, 11.12], [-0.0, -7.71, 13.35], [-4.56, -6.43, 15.58], [-5.39, -7.71, 17.88], [-4.09, -3.85, 31.57], [-1.36, -3.85, 31.65], [-5.44, -5.78, 30.56], [-2.74, -5.78, 30.57], [-1.36, -3.85, 29.13], [-4.09, -3.85, 29.13], [-2.72, -5.78, 27.82], [-0.0, -5.78, 27.82], [-4.09, -3.85, 26.47], [-1.36, -3.85, 26.47], [-0.0, -5.78, 25.14], [-2.73, -5.78, 25.14], [-1.36, -3.85, 23.73], [-4.09, -3.85, 23.84], [-2.75, -5.76, 22.48], [-0.04, -5.76, 22.5], [-4.09, -3.85, 20.92], [-1.36, -3.85, 21.15], [-5.29, -5.83, 19.87], [-2.57, -5.82, 19.83], [-4.09, -7.71, 31.57], [-1.36, -7.71, 31.65], [-5.44, -1.92, 30.56], [-2.74, -1.92, 30.57], [-1.36, -7.71, 29.13], [-4.09, -7.71, 29.13], [-2.72, -1.92, 27.82], [-0.0, -1.92, 27.82], [-4.09, -7.71, 26.47], [-1.36, -7.71, 26.47], [-0.0, -1.92, 25.14], [-2.73, -1.92, 25.14], [-1.36, -7.71, 23.73], [-4.09, -7.71, 23.81], [-2.68, -1.94, 22.5], [-5.43, -1.94, 22.48], [-4.09, -7.71, 21.03], [-1.36, -7.71, 21.2], [-0.16, -1.88, 19.83], [-2.89, -1.88, 19.87]], "largest_force_eV_per_A": 0.063}, "run_times": ["structure search with the learned potential PET-MAD and D3 (76 atoms): 120 s on 16 vCPUs (AMD EPYC).", "r²SCAN+rVV10 relaxation of a slab in our DFT code, 5 runs (36 to 76 atoms): 18 to 185 s each on 16 vCPUs (AMD EPYC, Intel Xeon).", "r²SCAN+rVV10 single point of a slab in our DFT code, 5 runs (36 to 76 atoms): 16 to 166 s each on 16 vCPUs (AMD EPYC, Intel Xeon)."]}